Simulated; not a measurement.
{"formula": "Bi2MnCrO6", "space_group": "P1", "property": "surface energy and band edges", "of": {"face": "(0 1 0)", "terminations": ["Bi, with O at 0.48 Å beneath it as cut", "Mn, with O at 0.84 Å beneath it as cut"]}, "method": {"name": "r²SCAN+U (U = 1.7 eV on Mn and 1 eV on Cr) on a slab, with HSE06 for the band edges that are marked so", "program": "dft"}, "notes": ["The cut breaks 11.1 Bi–O (2.25 to 2.43 Å) and 11.1 Mn–O (1.97 to 2.35 Å) bonds per nm², for the two new faces together.", "The slab's two sides differ, so its energy and stress are their means, and any pair of numbers is in the order of the terminations.", "The slab is bare and stoichiometric. A learned potential (PET-OMat) chose its cut and starting positions, from which r²SCAN+U relaxed it, with its middle held.", "The values leave out spin–orbit coupling.", "The remaining notes are on the crystal's structure and ground state.", "In our tests on oxides, the gap in r²SCAN with a U missed measured ones by 0.5 eV on average, and was about as often too wide as too narrow.", "r²SCAN+U can choose the wrong magnetic order, or give one to a crystal that really has none."], "caution": "Some of these results are doubtful; see the notes after them.", "values": {"mean_surface_energy_J_per_m2": null, "ionisation_energy_eV": null, "electron_affinity_eV": null}, "structure": {"cell": {"a": 5.392, "b": 5.451, "c": 5.637, "alpha": 118.69, "beta": 117.7, "gamma": 90.14}, "sites": [["Bi", "1a", 0, 0, 0], ["Bi", "1a", 0.4858, 0.5043, 0.0018], ["Mn", "1a", 0.7693, 0.3329, 0.5554], ["Cr", "1a", 0.2806, 0.8421, 0.5664], ["O", "1a", 0.0765, 0.1501, 0.5602], ["O", "1a", 0.1155, 0.6424, 0.1063], ["O", "1a", 0.4506, 0.1083, 0.0492], ["O", "1a", 0.5474, 0.6088, 0.6616], ["O", "1a", 0.6112, 0.1161, 0.6637], ["O", "1a", 0.9645, 0.6384, 0.5547]], "relaxed_in": "r²SCAN+U (U = 1.7 eV on Mn and 1 eV on Cr)", "starting_structure": "a calculated one from the Alexandria database", "slab": {"atoms": 50, "thickness_A": 22.9, "surface_cell": {"a": 5.39, "b": 5.64, "gamma": 62.3}}}, "ground_state": {"method": "r²SCAN+U", "program": "dft", "energy_above_hull_meV_per_atom": 41, "magnetic_order": "ferromagnetic"}, "notes_on_the_results": {"notes": ["The slab, or the cell that it's set against, may not have kept the crystal's state of spins and orbitals, since the slab has under a quarter of that cell's gap. So its figures are unreliable, and none is given as a value.", "In the slab's middle, the orbitals that have a U started from the crystal's own filling. Near its faces they went on from a thinner slab's, which had started from that too. The free atoms were slightly shaken. Some or all of the outer Mn ions ended in another filling than the crystal's. The outer ions' other fillings weren't searched, and one may lie lower."], "on_the_method": {"known_error": "None applies, since it gives no value."}}, "run_times": {"this_property": ["The learned potential PET-OMat, first guess at the structure, which DFT may not use (10 atoms): 8 s on 4 vCPUs (Intel Xeon).", "The learned potential PET-OMat, screening and relaxations of candidate slabs, 5 runs (at most 96 atoms): from 79 s (1 face) to 6.3 min (12 faces) on 16 vCPUs, summing to 13 min.", "r²SCAN+U single point, 26 runs (spin-polarised): from 12 s (10 atoms, 225 k-points) to 7.7 min (50 atoms, 110 k-points, cell with vacuum) on 16 vCPUs, summing to 62 min.", "r²SCAN+U relaxation in a fixed cell, 7 runs (spin-polarised): from 24 s (10 atoms, 240 k-points, 6 steps) to 4.5 min (50 atoms, 49 k-points, cell with vacuum, 5 steps) on 16 vCPUs (AMD EPYC), summing to 14 min.", "r²SCAN+U single point with band energies, 3 runs (spin-polarised): from 10 s (10 atoms, 175 k-points, bands at 1 k-point) to 7.1 min (50 atoms, 110 k-points, bands at 38 k-points, cell with vacuum) on 16 vCPUs (AMD EPYC), summing to 11 min.", "r²SCAN+U single point with band energies (10 atoms, 4×4×4 k-mesh, bands at 1 k-point, spin-polarised): 22 s on 4 vCPUs (AMD EPYC).", "HSE06 single point with band energies (10 atoms, 4×4×4 k-mesh, bands at 2 k-points, spin-polarised): 48 s on 16 vCPUs (AMD EPYC).", "HSE06 single point, 2 runs (spin-polarised, cell with vacuum): 30 min (30 atoms, 16 k-points) and 40 min (40 atoms, 9 k-points) on 16 vCPUs (AMD EPYC).", "Together these used 46 vCPU-hours.", "These runs were for 5 cuts of its faces together."]}}